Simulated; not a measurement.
{"step": "Al(EtCp)(CH3)2* → Al(CH3)2* + (EtCp)*", "abbreviations": {"EtCp": "ethylcyclopentadienyl, C7H9"}, "face": "IrAl(110)", "about": "Part of a network of reactions for the thermal atomic layer deposition of IrAl on itself. The slab was cut from the crystal at rev-vdW-DF2's lattice (a = 3.006 Å), and is 6.5 Å thick, with its lowest 50% of atoms held and Al and Ir outermost. In rev-vdW-DF2 it had the lowest surface energy, by only 1 to 3%, of 8 endings of 5 low-index faces that aren't polar, each in its smallest cell, at chemical potentials midway between those of the film's equilibria with its two neighbouring solids. In rev-vdW-DF2's tests of this slab with Cl, CO and an adatom, a finer k-mesh than the energies' moved an energy of adsorption by up to 0.04 eV (2.2%), a wider cell (where the site was the same) by 0.02 eV (1.0%), and more held layers by 0.08 eV (4.1%), where the percentages are of those energies' mean size.", "method": "Plane-wave PAW DFT in our DFT code. rev-vdW-DF2 made the structures and vibrations, from starts that learned potentials proposed, and r²SCAN+rVV10, optB88-vdW and RPBE are single points on those structures. optB88-vdW is close kin to rev-vdW-DF2, so their agreement shows little, and RPBE has no dispersion, so it binds large fragments too weakly. A star marks what is adsorbed. Each fragment is alone in its cell on a clean face, where a film that grows is crowded and rough. Energies are electronic, with no zero-point energy unless they say so. The slab is Al56Ir56, with its lowest 56 atoms held, in a cell of 1.79 nm² by 25 Å, with a dipole correction. Its k-mesh is 2×2 shifted for structures and 2×2 shifted for energies, which are extrapolated from a Gaussian smearing of 0.2 eV. Each energy had a search for lower electronic states. rev-vdW-DF2's also tested for a magnet, and the other methods have spin only where it found one. Wavenumbers are with the slab held still, so by the reduced mass the stretch of a bond to one of its atoms is too low, by up to about half where that atom is much the lighter. Reactants and products are each at their lowest found, and apart, from runs that aren't among those timed here. Free molecules and solids were relaxed in rev-vdW-DF2 too, in cells and meshes of their own, and each method has one cutoff for them and the slab. Atoms count as bonded within 1.22 times the sum of their covalent radii plus 0.1 Å, and hollows of different stacking aren't told apart.", "search": "The learned potential PET-MAD began 32 scans, and refined the lowest, which it also tried at 24 other places. Another learned potential climbed from 32 copies of the lowest tops. DFT tried 2 of the lowest paths, and a lower one may exist. Moves between sites and conformers are taken to be faster than the step. One calculator jumped between all these structures, which is the likely cause of any warning on its trajectory's energy.", "known_errors": ["Against 15 barriers of small molecules on Ru, Rh, Ir and NiAl, derived from measurements (three are those of functionals that match molecular beams, one of them RPBE), the mean absolute error was 0.41 eV (46% of the mean size) in rev-vdW-DF2, 0.50 (55%) in r²SCAN+rVV10, 0.35 (39%) in optB88-vdW and 0.16 (18%) in RPBE. On average rev-vdW-DF2 put the 7 from the gas 0.56 eV (77%) too low, the 5 splittings on the surface 0.29 eV (31%) too low and the 3 recombinations 0.28 eV (22%) too high. In rev-vdW-DF2, 29 differences between them of over 0.2 eV (0.87 on average) were 58% off, and 86% had the right sign. So rev-vdW-DF2 missed our pass mark (0.2 eV and 25%, with differences under 50% off and 85% right in sign). RPBE met it. Trends between faces are barely tested. No measured case had a halogen, a precursor or a large ligand, or was on Mo or a silicide.", "In all 26 whole reactions that were checked against tabulated enthalpies (of metal halides, carbonyls and RuO₄), all four methods put the way from the gaseous precursor to the film too far uphill, by a mean 1.6 to 1.9 eV a molecule (47% to 57% of the mean size). Their spread doesn't show this error, and how it's shared among the steps is unknown.", "A random 162 steps were searched again on PET-MAD alone, about three times as hard and from another seed. In rev-vdW-DF2 its top was over 0.1 eV lower (about 14% of a typical barrier) in 24, and that much higher in 11. Only 10 of the lower ones were converged saddles that lead to the products, and those were at most 0.5 eV lower.", "As a test of the program alone, VASP made r²SCAN+rVV10 single points on the same structures for 1099 steps of smaller fragments without spin. Its barriers differed from our DFT code's by a mean 0.004 eV (0.6% of their mean size), and by at most 0.03."], "outcome": "The top is a saddle that was converged on DFT's forces, with a negative curvature along its mode. DFT relaxations from its two sides gave the structures before and after it. Those could stop at 0.05 eV/Å, so either may be a shelf and no true minimum.", "top_above_the_reactants_eV": {"r²SCAN+rVV10": 0.8, "optB88-vdW": 0.47, "RPBE": 0.47}, "top_above_the_free_molecule_eV": {"rev-vdW-DF2": -2.54, "r²SCAN+rVV10": -2.94, "optB88-vdW": -2.39, "RPBE": -0.53, "range": "2.41 eV, 115% of their mean size (0.55 eV without RPBE)", "signs": "agree"}, "reaction_energy_eV": {"rev-vdW-DF2": 0.13, "r²SCAN+rVV10": 0.27, "optB88-vdW": 0.05, "RPBE": -0.16, "range": "0.43 eV, 282% of their mean size (0.22 eV without RPBE)", "signs": "differ, but only by RPBE's"}, "rates": {"about": "By transition-state theory, at kT/h over the highest in free energy of the top and the two sides, with no tunnelling, diffusion or count of equivalent paths. Where two fragments meet, a constant is per site, and is to be multiplied by both coverages. The adsorbate's atoms vibrate harmonically on a rigid slab, with imaginary modes and those under 50 cm⁻¹ raised to that, which understates the entropy of what is loosely bound.", "°C": [200, 300, 400], "forward": {"rev-vdW-DF2_zero_point_change_to_the_top_eV": -0.05, "rev-vdW-DF2_prefactor_over_the_top_at_300_°C_per_s": "2.7e+13", "log10_rate_constant_per_s": {"rev-vdW-DF2": [7.2, 8.3, 9.1], "r²SCAN+rVV10": [5.3, 6.8, 7.8], "optB88-vdW": [8.9, 9.7, 10.3], "RPBE": [8.8, 9.7, 10.3], "range": [3.6, 2.9, 2.5], "range_without_RPBE": [3.6, 2.9, 2.5]}}, "backward": {"rev-vdW-DF2_zero_point_change_to_the_top_eV": -0.03, "rev-vdW-DF2_prefactor_over_the_top_at_300_°C_per_s": "4.8e+11", "log10_rate_constant_per_s": {"rev-vdW-DF2": [6.7, 7.6, 8.2], "r²SCAN+rVV10": [6.4, 7.3, 8.0], "optB88-vdW": [7.6, 8.3, 8.8], "RPBE": [5.2, 6.4, 7.2], "range": [2.4, 1.9, 1.6], "range_without_RPBE": [1.2, 1.0, 0.8]}}, "from_the_gas": {"about": "Of an ideal gas that is trapped at every collision, and then either leaves or takes this step, on 15 sites a nm².", "collisions_per_site_and_s_at_10_Pa": [6600.0, 6000.0, 5500.0], "log10_chance_per_collision": {"rev-vdW-DF2": [0.0, 0.0, 0.0], "r²SCAN+rVV10": [0.0, 0.0, 0.0], "optB88-vdW": [0.0, 0.0, 0.0], "RPBE": [-2.5, -3.4, -4.0], "range": [2.5, 3.4, 4.0], "range_without_RPBE": [0.0, 0.0, 0.0]}}}, "in_rev-vdW-DF2": {"apart": {"Al(EtCp)(CH3)2*": "Al to 1 Al and 2 Ir; C to 1 Ir (×5); C to 1 Al", "Al(CH3)2*": "Al to 2 Al and 2 Ir; C to 1 Ir", "(EtCp)*": "C to 1 Ir (×3)"}, "along_the_path": {"before": {"eV_against_the_top_on_the_structures_mesh": -0.62, "parting_Al1–C24_Å": 2.19, "bonded": "Al to 1 Al and 2 Ir; C to 1 Ir (×5); C to 1 Al"}, "top": {"eV_against_the_top_on_the_structures_mesh": 0.0, "parting_Al1–C24_Å": 2.88, "bonded": "Al to 1 Al and 1 Ir; C to 1 Ir (×4); C to 1 Al"}, "after": {"eV_against_the_top_on_the_structures_mesh": -0.03, "parting_Al1–C24_Å": 3.5, "bonded": "Al to 1 Ir; C to 1 Ir (×4); C to 1 Al"}}, "at_the_top": {"bonds_to_the_slab_Å": {"Al1–Ir(s)": [2.48], "Al1–Al(s)": [3.04], "C17–Ir(s)": [2.25], "C18–Ir(s)": [2.25], "C20–Ir(s)": [2.22], "C22–Ir(s)": [2.25], "C24–Al(s)": [2.08]}, "own_bonds_Å": {"Al1–C2": 1.98, "Al1–C6": 1.99, "C10–C14": 1.53, "C14–C17": 1.51, "C17–C18": 1.45, "C18–C20": 1.5, "C20–C22": 1.45, "C17–C24": 1.51, "C22–C24": 1.5}, "bader_charge_e": -0.22, "bader_charges_e": {"Al1": 2.14, "C2": -0.7, "C6": -0.71, "C10": 0.03, "C14": 0.06, "C17": -0.09, "C18": -0.19, "C20": -0.16, "C22": -0.12, "C24": -0.54}, "work_function_eV": {"clean": 5.18, "with_it": 4.72}, "d_band_centre_of_the_bonded_atoms_when_clean_eV": -1.7, "largest_move_of_a_slab_atom_Å": 0.23, "wavenumbers_cm-1": "36i 54 76 91 103 118 135 154 158 165 167 176 196 210 223 251 328 355 394 458 540 559 568 583 589 617 637 653 704 741 769 805 837 848 890 930 939 946 950 1009 1025 1031 1110 1157 1169 1170 1201 1248 1272 1295 1305 1345 1358 1381 1383 1393 1403 1418 1442 1449 2888 2906 2926 2943 2946 2956 2958 2966 2975 3010 3015 3017 3040 3057 3076", "structure_Å": "Al1 0.00 0.00 2.22; C2 -1.23 -0.87 3.51; H3 -0.72 -1.81 3.80; H4 -2.21 -1.15 3.09; H5 -1.38 -0.30 4.44; C6 1.72 0.52 3.07; H7 2.40 -0.35 3.13; H8 1.54 0.85 4.11; H9 2.27 1.33 2.55; C10 -3.08 2.23 4.38; H11 -3.38 3.26 4.63; H12 -2.04 2.09 4.74; H13 -3.72 1.55 4.95; C14 -3.21 1.97 2.88; H15 -2.96 0.91 2.68; H16 -4.26 2.10 2.56; C17 -2.32 2.88 2.06; C18 -2.67 4.28 1.90; H19 -3.58 4.68 2.35; C20 -1.41 5.09 1.91; H21 -1.40 6.08 2.37; C22 -0.30 4.17 2.01; H23 0.64 4.46 2.48; C24 -0.82 2.76 2.17; H25 -0.45 2.28 3.10; Al(s) -0.41 2.23 0.20; Ir(s) -0.43 -0.29 -0.20; Ir(s) -2.90 3.24 -0.08; Ir(s) -0.47 4.93 -0.10"}}, "notes": ["Whatever has over nine atoms other than H is in a wider cell than the rest. Each energy is taken against its own cell's clean slab.", "No barrier was sought between the gas and its adsorbed state."], "doubts": ["Some of these results are doubtful; see the notes after them."], "notes_on_the_results": {"doubts": ["Al(EtCp)(CH3)2* has a ring that lies on the slab, and holds its Al by only one carbon, so it's well on the way to splitting."]}, "run_times": ["a search for a fragment's poses with the learned potential PET-MAD (137 atoms): 1,852 s on 16 vCPUs (Intel Xeon).", "a search for a step's saddles with the learned potential PET-MAD (137 atoms): 1,061 s on 16 vCPUs (AMD EPYC).", "rev-vdW-DF2 search for a saddle and its ends in our DFT code, with the learned potential PET-MAD choosing the steps (137 atoms): 1,104 s on 16 vCPUs (AMD EPYC).", "rev-vdW-DF2 relaxation of a slab in our DFT code (112 atoms): 81 s on 16 vCPUs (AMD EPYC).", "rev-vdW-DF2 single point on a slab in our DFT code, with a search for lower electronic states, 3 runs (112 to 137 atoms): 57 to 553 s each on 16 vCPUs (AMD EPYC, Intel Xeon).", "r²SCAN+rVV10 single point on a slab in our DFT code, with a search for lower electronic states, 2 runs (112 to 137 atoms): 245 to 396 s each on 16 vCPUs (AMD EPYC, Intel Xeon).", "optB88-vdW single point on a slab in our DFT code, with a search for lower electronic states, 2 runs (112 to 137 atoms): 72 to 75 s each on 16 vCPUs (AMD EPYC).", "RPBE single point on a slab in our DFT code, with a search for lower electronic states, 2 runs (112 to 137 atoms): 43 to 50 s each on 16 vCPUs (AMD EPYC).", "searches for saddles and their ends with a learned potential, and not DFT (137 atoms): 40 s on one shared H100.", "rev-vdW-DF2 force constants of an adsorbate by finite differences in our DFT code, 5 runs (137 atoms): 806 to 4,321 s each on 16 vCPUs (AMD EPYC, Intel Xeon)."]}